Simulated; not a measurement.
{"formula": "La4P2Te", "space_group": "R-3m", "property": "optical response and colour of a metal", "method": {"name": "r²SCAN+rVV10", "program": "dft", "known_error": "In our tests on 21 metals, its reflectance near 633 nm missed the measured one by 4 percentage points in the median, but by 19 to 28 in copper, TiN and AuAl₂, and in an earlier test by 38 in VN."}, "notes": ["The spectrum is that of independent particles, without local fields or spin–orbit coupling. The free electrons' damping isn't calculated, but taken as 0.1 eV. The transitions between bands are smeared by 0.1 eV, and their lifetimes, which would smooth peaks and dips, are left out.", "A reflectance is a flat surface's at normal incidence, and the colour is that of its mirror reflection in daylight. They and ε are means over polarisations. The film is free-standing and has that mean ε, and the sunlight is AM1.5G. The sphere is far smaller than the wavelength, and a value for a range is a mean over photon energy. The dip is the lowest clear local minimum from 390 to 750 nm, and its place is only rough.", "These are the figures of the magnetic order that is given, and can change much with that order. The plasma energy and colour can be far off if the moments are false. Local fields would change ε most for light polarised perpendicular to its layers. r²SCAN+rVV10 misplaces the f levels of La, so the transitions from or to them are unreliable.", "The lowest plasmon is taken as the first energy at which ε₁ rises through zero with an ε₂ under 2, or under 5 if that zero is sharp. The strongest peak of energy loss can lie far higher. Over 8 eV ε₁ often grazes zero, so the plasmon can be many eV wide, and another zero could have counted. Its energy hasn't been tested against measurement.", "The remaining notes are on the crystal's structure and ground state.", "r²SCAN+rVV10 can give a metal moments that are too large, or that the real one lacks, and can choose the wrong order."], "caution": "The crystal's structure or ground state is in some doubt; see the notes after the results.", "values": {"unscreened_plasma_energy_of_free_electrons_eV": 2.73, "least_unscreened_plasma_energy_over_polarisations_eV": 1.84, "polarisation_of_plasmon_and_onset": "across c", "lowest_plasmon_eV": 11.92, "interband_onset_eV": null, "reflectance_percent": {"450 nm": 28, "550 nm": 24, "633 nm": 24, "650 nm": 25}, "permittivity_at_633_nm": {"ε1": 3.6, "ε2": 5.2}, "dip_in_reflectance": {"wavelength_nm": 600, "reflectance_percent": 22}, "interband_ε2": {"0.5 eV": 9.7, "0.75 eV": 11, "1 eV": 13, "1.25 eV": 11, "1.5 eV": 7.4, "2 eV": 4.7, "3 eV": 7.1, "5 eV": 7.2}, "colour_CIELAB": {"L*": 57, "a*": -1, "b*": -7, "C*": 7}, "sunlight_absorbed_by_an_opaque_piece_percent": 66, "daylight_through_a_10_nm_film_percent": 60, "width_of_hyperbolic_range_eV": 0.0, "absorption_of_a_small_sphere_in_water_um2_per_um3": {"400 to 700 nm": 11, "700 to 1350 nm": 11}, "mean_interband_ε2_from_800_to_2500_nm": 11}, "structure": {"cell": {"a": 4.278, "c": 42.301}, "sites": [["La", "6c", 0, 0, 0.128], ["La", "6c", 0, 0, 0.2828], ["P", "6c", 0, 0, 0.4225], ["Te", "3a", 0, 0, 0]], "relaxed_in": "r²SCAN+rVV10", "starting_structure": "a calculated one from the Alexandria database"}, "ground_state": {"method": "r²SCAN+rVV10", "program": "dft", "energy_above_hull_meV_per_atom": 53, "magnetic_order": "ferromagnetic", "kind_of_order_is_decided_in_this_method": false}, "notes_on_the_results": {"notes": ["The free electrons' plasma energy is 2.73 eV (3.1 across c and 1.8 along c). The plasmon is given for light polarised across c, where the crystal conducts best. That polarisation's ε₁ first rises through zero at 0.82 eV, but with an ε₂ of 10 that is too damped to count as a plasmon. The lowest zero that is sharp, or has little loss, is the plasmon at 11.92 eV.", "Up to 8 eV, the mean ε₂ of the transitions between bands has local peaks of 14 at 1.0 eV and 10 at 4.3 eV. For light polarised across c, the ε₂ of the transitions between bands is already over 1 at 0.3 eV, the lowest energy that is looked at, so no onset is given. A clear window, in which it stays under 1 just above the plasmon, is looked for only where the plasmon lies under 5 eV.", "At 633 nm, depending on the polarisation, it reflects 27% across c and 18% along c, a contrast of 9 points.", "Between 0.5 and 5 eV, a small sphere of it in water absorbs with its most prominent peak at 1.72 eV, where its cross-section for each volume is 15 μm² per μm³ and ε is 1.5 + 5.2i for the polarisation that absorbs most. By 5 eV that cross-section has risen further, to 56. The sphere's plasmon needs ε₁ near −3.5 and a small ε₂.", "From 5.60 eV to 6.82 eV, ε₁ is negative for one polarisation and positive for another, and that is the widest of several such stretches. But to count as hyperbolic it has to be larger in size than ε₂ in both, and no such range is 0.05 eV wide. Within that stretch it comes nearest at 6.12 eV, where ε is 0.72 + 6.2i across c and −0.73 + 6.6i along c.", "The remaining notes are on the crystal's structure and ground state.", "The magnetic order is undecided, since the lowest states are too close to rank with confidence."]}, "run_times": {"this_property": ["r²SCAN+rVV10 single point with independent-particle optics (7 atoms, 512 k-points, 146 bands, k·p interpolation between the k-points, spin-polarised): 55 s on 16 vCPUs (AMD EPYC)."]}}